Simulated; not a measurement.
{"formula": "Nb2WCr", "space_group": "P4/mmm", "property": "Bader charges", "method": {"name": "r²SCAN, with Bader's analysis of the density", "program": "our DFT code", "known_error": "In our tests on over 100 crystals, our DFT code's and VASP's mean charges of an element differed by 0.01 e in the median, and by about 0.3 e at most, in perchlorates, where our DFT code's match a calculation with all the electrons."}, "notes": ["A Bader charge is not an oxidation state: in a salt it's usually smaller, and in an alloy it also counts how the atoms share the space.", "Our own script averages the atoms' charges, and gives any maximum of the density on a bond between two like atoms of a non-metal or metalloid to those atoms.", "Electrons between the atoms, as in an electride, count as an atom's unless the density has a maximum there.", "The values leave out spin–orbit coupling.", "The remaining notes are on the crystal's structure and ground state.", "r²SCAN puts the magnetic metals Cr, Fe and Co too low in energy beside many of their compounds, so one that has been made can seem unstable, most of all where that element is among its competing phases.", "r²SCAN can give a metal moments that are too large, or that the real one lacks, and can choose the wrong order."], "values": {"mean_charges_e": {"Nb": 0.54, "W": -0.93, "Cr": -0.15}, "mean_basin_volumes_Å3": {"Nb": 15.2, "W": 19.7, "Cr": 14.0}}, "structure": {"cell": {"a": 4.491, "c": 3.178}, "sites": [["Nb", "2e", 0, 0.5, 0.5], ["W", "1a", 0, 0, 0], ["Cr", "1c", 0.5, 0.5, 0]], "relaxed_in": "r²SCAN", "starting_structure": "a calculated one from the Alexandria database"}, "ground_state": {"method": "r²SCAN", "program": "our DFT code", "energy_above_hull_meV_per_atom": 129, "magnetic_order": "antiferromagnetic"}, "run_times": {"this_property": ["Our DFT code, r²SCAN single point with Bader charges (8 atoms, 704 k-points, spin-polarised): 77 s on 4 vCPUs (Intel Xeon)."]}}